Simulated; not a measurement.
{"formula": "CdInBr2F", "space_group": "P2_1/m", "property": "electric field gradients and quadrupole couplings", "method": {"name": "r²SCAN+rVV10", "program": "dft", "known_error": "In our tests on 74 crystals, 83 quadrupole couplings of various elements lay typically 10% from the measured ones, and within 25% four times in five, though small ones can be far off."}, "notes": ["The gradients are for atoms at rest. Vzz is the tensor's principal value of largest size. A coupling is the size of eQVzz/h, for the isotope's tabulated quadrupole moment Q (Stone, IAEA, INDC(NDS)-0833, 2021). A site's number counts its element's sites in the structure's order.", "Spin–orbit coupling is left out, which can move the gradients at and beside In. In our tests it moved some heavy elements' by next to nothing, and Bi's in Bi₂Se₃ by over half.", "The remaining notes are on the crystal's structure and ground state.", "The gap of a halide in r²SCAN+rVV10 is typically 25 to 35% too narrow, by our tests."], "caution": "Some of these results are doubtful; see the notes after them.", "values": {"sites": {"Cd": {"Vzz_1e21_V_per_m2": 2.87, "asymmetry": 0.47}, "In": {"Vzz_1e21_V_per_m2": -6.45, "asymmetry": 0.43, "isotope": "115In", "quadrupole_coupling_size_MHz": 120, "highest_NQR_line_MHz": 19.8}, "Br1": {"Vzz_1e21_V_per_m2": 2.71, "asymmetry": 0.87, "Vzz_axis": "along b", "isotope": "79Br", "quadrupole_coupling_size_MHz": 20.2, "highest_NQR_line_MHz": 11.3}, "Br2": {"Vzz_1e21_V_per_m2": -14.1, "asymmetry": 0.45, "Vzz_axis": "at 84° to its shortest bond (to Cd)", "isotope": "79Br", "quadrupole_coupling_size_MHz": 105, "highest_NQR_line_MHz": 54.4}, "F": {"Vzz_1e21_V_per_m2": 2.29, "asymmetry": 0.52}}}, "structure": {"cell": {"a": 8.205, "b": 3.949, "c": 9.015, "beta": 110.97}, "sites": [["Cd", "2e", 0.1429, 0.25, 0.1938], ["In", "2e", 0.3949, 0.25, 0.6395], ["Br", "2e", 0.7845, 0.25, -0.0081], ["Br", "2e", 0.9172, 0.25, 0.6271], ["F", "2e", 0.4196, 0.25, 0.3789]], "relaxed_in": "r²SCAN+rVV10", "starting_structure": "a calculated one from the Alexandria database"}, "ground_state": {"method": "r²SCAN+rVV10", "program": "dft", "energy_above_hull_meV_per_atom": 42, "magnetic_order": "none"}, "notes_on_the_results": {"notes": ["By Löwdin's projections, Br1's p orbital along the axis of Vzz holds 1.85 electrons, and the two across it 1.86 each on average; Br2's p orbital along the axis of Vzz holds 1.89 electrons, and the two across it 1.82 each on average. These counts move charge from anions to cations, so they compare only between sites with like neighbours, and to about 0.03 electron. In our tests an imbalance of under 0.2 electron followed the gradient poorly.", "Where the asymmetry is near 1, Vzz's sign and axis say little.", "The remaining notes are on the crystal's structure and ground state.", "The crystal's relaxation moved far from the starting structure."]}, "run_times": {"this_property": ["r²SCAN+rVV10 single point with electric field gradients (10 atoms, 144 k-points): 6 s on 16 vCPUs (AMD EPYC).", "r²SCAN+rVV10 single point (10 atoms, 144 k-points): 7 s on 16 vCPUs (AMD EPYC).", "Together these used 3.5 vCPU-minutes."]}}